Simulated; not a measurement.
{"formula": "Ti3Ru2Pt", "space_group": "P4/mmm", "property": "electric field gradients and quadrupole couplings", "method": {"name": "r²SCAN", "program": "dft", "known_error": "These runs use's own PAW data, which differ from the ground state's."}, "notes": ["The gradients are for atoms at rest. Vzz is the tensor's principal value of largest size. A coupling is the size of eQVzz/h, for the isotope's tabulated quadrupole moment Q (Stone, IAEA, INDC(NDS)-0833, 2021). A site's number counts its element's sites in the structure's order.", "Spin–orbit coupling is left out, which can move the gradients at and beside Pt. In our tests it moved some heavy elements' by next to nothing, and Bi's in Bi₂Se₃ by over half.", "We haven't compared a gradient at Pt with measurement, so the known error doesn't cover it."], "caution": "Some of these results are doubtful; see the notes after them.", "structure": {"cell": {"a": 3.126, "c": 9.095}, "sites": [["Ti", "1a", 0, 0, 0], ["Ti", "2g", 0, 0, 0.327], ["Ru", "2h", 0.5, 0.5, 0.1675], ["Pt", "1d", 0.5, 0.5, 0.5]], "relaxed_in": "r²SCAN", "starting_structure": "a calculated one from the Alexandria database"}, "values": {"sites": {"Ti1": {"Vzz_1e21_V_per_m2": -0.69, "asymmetry": 0.0, "isotope": "49Ti", "quadrupole_coupling_size_MHz": 4.14, "highest_NQR_line_MHz": 0.887}, "Ti2": {"Vzz_1e21_V_per_m2": 0.6, "asymmetry": 0.0, "isotope": "49Ti", "quadrupole_coupling_size_MHz": 3.59, "highest_NQR_line_MHz": 0.769}, "Ru": {"Vzz_1e21_V_per_m2": -0.54, "asymmetry": 0.0, "isotope": "101Ru", "quadrupole_coupling_size_MHz": 5.98, "highest_NQR_line_MHz": 1.79}, "Pt": {"Vzz_1e21_V_per_m2": -7.38, "asymmetry": 0.0, "Vzz_axis": "along c (towards a neighbouring Ru)"}}}, "ground_state": {"method": "r²SCAN", "program": "dft", "energy_above_hull_meV_per_atom": 73, "magnetic_order": "none"}, "notes_on_the_results": {"notes": ["By Löwdin's projections in the DFT code, Pt's d orbitals hold 8.93 electrons, and dxy + dx²−y² − (dxz + dyz)/2 − dz² is +0.08, with z along the axis of Vzz. These counts move charge from anions to cations, so they compare only between sites with like neighbours, and to about 0.03 electron. A positive imbalance makes Vzz more positive, but uneven p orbitals, which aren't counted, often outweigh it.", "The gradient at Pt is what is left of large parts that cancel.", "At Ti1, Ti2 and Ru, a coarser mesh of k-points may change the gradient by up to a quarter, or by 0.04 × 10²¹ V/m² where it is small."]}, "run_times": {"this_property": ["r²SCAN single point with electric field gradients (6 atoms, 4,332 k-points): 48 s on 4 vCPUs (Intel Xeon).", "r²SCAN single point with electric field gradients on a coarser k-mesh as a check (6 atoms, 2,000 k-points): 29 s on 4 vCPUs (Intel Xeon).", "r²SCAN single point (6 atoms, 968 k-points): 11 s on 4 vCPUs (AMD EPYC).", "Together these used 5.9 vCPU-minutes."]}}